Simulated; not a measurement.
{"material": "amorphous Al₆₄B₂₃Si₁₃ oxide", "family": "silicate glasses and oxynitrides", "design": {"base": "Al", "second": "B", "second_percent": 23, "third": "Si", "third_percent": 13, "fourth": null, "fourth_percent": 0, "nitrogen": 0}, "nominal_atomic_percent": {"Al": 24.95, "B": 8.97, "O": 61.01, "Si": 5.07}, "method": "One cell of this glass, which learned potentials quenched from the melt and DFT then relaxed. One cell's values scatter about the glass's. Springs kept the hot anions from pairing. So fast a quench leaves more disorder than a real glass has, and the composition may really crystallise or unmix. VASP then calculated the cells in r²SCAN+rVV10 at one k-point, without spin. A cell counts as relaxed if no force is over 0.15 eV/Å. A learned potential proposes how the ions follow a strain or a field, and directions in which it slides are pinned. That can leave one cell's modulus a fifth too high. The moduli are Voigt's averages, an upper bound. Neighbours are counted within 1.32 times the cation's usual distance to its three nearest anions, and their means are over the cations. The mean bond length averages each kind of bond's median. The formation energy is from the elements' crystals and molecules, whose runs had their own cutoff and k-meshes, with no correction. The electrons' responses are plain r²SCAN's. The spectrum is of independent electrons on a finer mesh, with the empty bands raised by HSE06's shift. Tauc's line is fitted where α is 30,000 to 200,000 per cm, and no gap is given where it ends well below the cells' lowest transitions. The index is at 633 nm, from ε∞ in a finite field, with that spectrum's dispersion.", "check_against_measurements": {"summary": "Against measurements on dense films and bulk glasses of oxides and oxynitrides, this method's mean error, and its root-mean-square error in a change, were: density 1% low and 5% (45 cases); Young's modulus 18% low and 21% (29 cases); index 1% high and 3% (34 cases); dielectric constant κ 3% low and 37% (76 cases); Tauc gap 13% low and 23% (31 cases, and 1 with no value). Over amorphous materials of all sorts, they were 1% high and 2% for 50 bond lengths, and 1% high and 13% for 53 coordination numbers. No formation energy or thermal conductivity was compared.", "properties": {"density": {"bar": "met", "least_change_taken_as_resolved": "12%"}, "Young's modulus": {"bar": "missed, with an error in a change of 21% (23% among films), against a bar of 11% and 64% for predicting no change", "least_change_taken_as_resolved": "26%"}, "refractive index": {"bar": "missed, with an error in a change of 4.1% among films, against a bar of 3.5% and 19% for predicting no change", "least_change_taken_as_resolved": "7%"}, "dielectric constant κ": {"bar": "missed, with an error in a change of 37% (45% among films), against a bar of 15% and 90% for predicting no change", "least_change_taken_as_resolved": "57%"}, "Tauc gap": {"bar": "missed, with an error in a change of 23%, against a bar of 9% and 39% for predicting no change", "least_change_taken_as_resolved": "26%"}, "mean bond length": {"bar": "missed, with an error in a change of 2.7% among films, against a bar of 2% and 22% for predicting no change", "least_change_taken_as_resolved": "4%"}, "mean coordination number": {"bar": "missed, with an error in a change of 13% (15% among films), against a bar of 10% and 69% for predicting no change", "least_change_taken_as_resolved": "17%"}}}, "atoms_in_the_cell": {"Al": 25, "B": 9, "O": 61, "Si": 5}, "density_g_per_cm3": 2.877, "youngs_modulus_gpa": 133.673, "mean_coordination": 4.282, "mean_bond_length_angstrom": 1.721, "formation_energy_ev_per_atom": -3.003, "static_dielectric_constant": 6.893, "refractive_index": 1.624, "tauc_gap_ev": 6.182, "bulk_modulus_gpa": 83.434, "shear_modulus_gpa": 54.207, "electronic_dielectric_constant": 2.604, "hse06_gap_between_levels_at_gamma_ev": 5.779, "failures": [], "structure_from_the_learned_potential": {"cubic_cell_side_angstrom": 10.297, "positions_angstrom": {"Al": [[4.289, 0.847, 6.46], [7.957, 7.048, 3.655], [4.469, 8.975, 1.128], [3.222, 7.256, 8.948], [5.387, 3.58, 0.486], [10.06, 8.568, 2.371], [6.026, 9.73, 3.906], [4.278, 5.968, 6.667], [6.678, 0.88, 10.01], [2.39, 7.483, 5.714], [0.522, 1.507, 2.95], [1.258, 5.067, 7.529], [3.025, 1.654, 0.834], [9.081, 9.22, 9.634], [6.112, 5.44, 8.9], [3.494, 1.804, 3.733], [1.701, 9.4, 0.319], [7.45, 8.54, 1.376], [2.294, 4.494, 0.215], [6.503, 2.168, 2.64], [1.842, 2.477, 7.983], [0.668, 9.201, 7.73], [0.201, 3.536, 5.016], [7.369, 1.699, 5.534], [5.146, 3.152, 7.405]], "B": [[4.682, 9.659, 8.823], [8.417, 0.076, 3.267], [4.977, 8.795, 6.409], [7.081, 7.881, 5.956], [1.639, 1.156, 5.707], [0.443, 1.533, 10.024], [7.929, 4.167, 4.411], [0.67, 6.469, 3.898], [3.259, 6.498, 1.536]], "O": [[5.988, 3.9, 2.243], [9.165, 8.268, 0.839], [0.778, 1.744, 4.798], [5.843, 1.797, 6.432], [4.513, 8.547, 9.636], [2.937, 0.958, 5.215], [6.685, 7.891, 4.623], [1.232, 3.63, 6.505], [3.268, 10.209, 0.83], [5.883, 9.262, 2.115], [5.142, 1.232, 3.441], [10.261, 2.21, 8.794], [7.224, 6.82, 1.983], [3.303, 5.768, 5.153], [3.612, 2.24, 7.466], [6.276, 8.414, 6.9], [10.068, 3.125, 3.125], [9.98, 5.646, 7.437], [8.439, 4.331, 1.362], [1.31, 8.684, 6.268], [2.888, 6.223, 0.185], [2.989, 5.443, 2.375], [9.653, 7.947, 8.466], [8.225, 8.877, 2.992], [5.399, 4.659, 6.606], [8.954, 4.32, 5.237], [6.122, 5.289, 0.407], [5.156, 0.515, 9.245], [1.885, 1.714, 9.808], [7.378, 9.557, 10.168], [1.626, 7.349, 4.127], [3.234, 3.458, 4.045], [8.287, 7.279, 6.207], [3.613, 3.33, 0.675], [2.001, 4.144, 8.827], [4.158, 7.702, 6.092], [7.585, 0.214, 4.561], [7.605, 6.19, 8.516], [9.767, 6.926, 3.38], [9.375, 10.183, 7.998], [4.665, 6.326, 8.407], [0.779, 4.546, 1.034], [2.252, 1.564, 2.461], [9.903, 0.022, 3.148], [7.518, 5.257, 3.645], [10.205, 2.102, 0.976], [4.259, 9.63, 7.495], [3.943, 7.548, 1.899], [8.739, 1.993, 6.533], [5.65, 3.671, 8.994], [1.348, 8.557, 1.736], [7.295, 2.93, 4.237], [5.956, 1.932, 0.897], [7.761, 1.7, 8.983], [7.828, 0.976, 2.369], [1.942, 8.619, 9.031], [1.393, 0.927, 7.025], [1.045, 5.087, 4.122], [0.237, 0.064, 10.151], [2.434, 6.409, 7.382], [5.002, 9.785, 5.355]], "Si": [[9.887, 3.643, 1.563], [8.858, 6.726, 7.696], [9.0, 1.485, 8.014], [7.051, 5.149, 1.844], [2.751, 4.947, 3.912]]}}, "structure_relaxed_by_dft": {"cubic_cell_side_angstrom": 10.291, "positions_angstrom": {"Al": [[4.286, 0.839, 6.464], [7.951, 7.055, 3.65], [4.473, 8.969, 1.137], [3.218, 7.25, 8.945], [5.373, 3.587, 0.49], [10.06, 8.551, 2.349], [6.021, 9.728, 3.903], [4.282, 5.952, 6.66], [6.671, 0.886, 10.013], [2.396, 7.472, 5.712], [0.529, 1.51, 2.939], [1.267, 5.059, 7.521], [3.043, 1.652, 0.832], [9.086, 9.215, 9.619], [6.111, 5.446, 8.907], [3.492, 1.787, 3.739], [1.703, 9.39, 0.309], [7.451, 8.529, 1.361], [2.284, 4.51, 0.222], [6.492, 2.169, 2.637], [1.84, 2.47, 7.995], [0.688, 9.252, 7.7], [0.197, 3.53, 5.017], [7.36, 1.699, 5.532], [5.142, 3.146, 7.404]], "B": [[4.681, 9.642, 8.817], [8.421, 0.084, 3.249], [4.973, 8.784, 6.401], [7.086, 7.89, 5.954], [1.626, 1.134, 5.711], [0.454, 1.534, 10.024], [7.912, 4.17, 4.413], [0.666, 6.459, 3.896], [3.254, 6.503, 1.547]], "O": [[5.98, 3.896, 2.245], [9.166, 8.245, 0.818], [0.769, 1.732, 4.801], [5.841, 1.787, 6.441], [4.511, 8.534, 9.642], [2.934, 0.953, 5.225], [6.689, 7.909, 4.618], [1.229, 3.613, 6.506], [3.269, 10.199, 0.828], [5.888, 9.263, 2.118], [5.142, 1.228, 3.447], [10.261, 2.218, 8.796], [7.214, 6.822, 1.979], [3.276, 5.745, 5.172], [3.606, 2.233, 7.469], [6.282, 8.421, 6.902], [10.064, 3.125, 3.13], [9.986, 5.644, 7.416], [8.423, 4.325, 1.367], [1.328, 8.691, 6.251], [2.887, 6.23, 0.19], [2.977, 5.445, 2.385], [9.654, 7.957, 8.441], [8.233, 8.872, 2.97], [5.395, 4.639, 6.579], [8.946, 4.318, 5.23], [6.109, 5.297, 0.412], [5.169, 0.505, 9.227], [1.9, 1.701, 9.798], [7.383, 9.562, 10.162], [1.619, 7.34, 4.129], [3.231, 3.442, 4.038], [8.292, 7.277, 6.197], [3.597, 3.34, 0.679], [1.993, 4.142, 8.829], [4.171, 7.682, 6.068], [7.588, 0.22, 4.551], [7.609, 6.179, 8.503], [9.756, 6.915, 3.371], [9.368, 10.197, 8.003], [4.669, 6.324, 8.395], [0.769, 4.568, 1.042], [2.26, 1.553, 2.458], [9.912, 0.021, 3.127], [7.498, 5.265, 3.647], [10.224, 2.108, 0.988], [4.241, 9.61, 7.489], [3.953, 7.546, 1.914], [8.723, 2.003, 6.538], [5.636, 3.678, 8.993], [1.354, 8.518, 1.711], [7.281, 2.928, 4.233], [5.915, 1.925, 0.902], [7.757, 1.73, 9.008], [7.827, 0.992, 2.354], [1.949, 8.63, 9.012], [1.382, 0.903, 7.039], [1.039, 5.073, 4.128], [0.234, 0.064, 10.16], [2.433, 6.411, 7.387], [5.002, 9.782, 5.35]], "Si": [[9.879, 3.651, 1.566], [8.866, 6.725, 7.686], [8.985, 1.503, 8.025], [7.037, 5.153, 1.85], [2.744, 4.933, 3.915]]}}, "run_times": ["melt and quench on the learned potential PET-MAD-S 1.6 (with VASP's single points, to correct its pressure), 6 runs (100 atoms): 5,108 to 8,740 s each on 4 vCPUs (AMD EPYC).", "r²SCAN+rVV10 relaxation in VASP, 6 runs (100 atoms): 196 to 379 s each on 16 vCPUs (AMD EPYC, Intel Xeon).", "r²SCAN response to a field in VASP, 4 runs (100 atoms): 389 to 1,151 s each on 16 vCPUs (AMD EPYC, Intel Xeon).", "r²SCAN response to a field in VASP (again, by damped steps, as the Born charges had missed their sum rule) (100 atoms): 684 s on 16 vCPUs (Intel Xeon).", "r²SCAN+rVV10 force constants in VASP, 4 runs (100 atoms): 245 to 569 s each on 16 vCPUs (AMD EPYC, Intel Xeon).", "r²SCAN+rVV10 elastic constants in VASP, 6 runs (100 atoms): 462 to 749 s each on 16 vCPUs (AMD EPYC, Intel Xeon).", "HSE06 levels in VASP, 4 runs (100 atoms): 75 to 111 s each on 16 vCPUs (Intel Xeon).", "r²SCAN optical spectrum in VASP, 4 runs (100 atoms): 291 to 443 s each on 16 vCPUs (Intel Xeon)."]}